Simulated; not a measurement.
{"formula": "RuO4", "space_group": "P-43n", "property": "band gap", "method": {"name": "HSE06, without phonons or spin–orbit coupling, but for the values that name the coupling", "program": "dft", "known_error": ""}, "structure": {"cell": {"a": 8.308}, "sites": [["Ru", "2a", 0, 0, 0], ["Ru", "6c", 0.25, 0.5, 0], ["O", "8e", 0.117, 0.117, 0.117], ["O", "24i", 0.1164, 0.3664, 0.3819]], "relaxed_in": "r²SCAN+rVV10", "starting_structure": "a calculated one from the Materials Project"}, "values": {"band_gap_eV": 3.56, "gap_type": "direct", "valence_top_at": "Γ", "conduction_bottom_at": "Γ", "least_direct_gap_eV": 3.56, "band_gap_with_spin_orbit_eV": 3.55}, "ground_state": {"method": "r²SCAN+rVV10", "program": "dft", "energy_above_hull_meV_per_atom": 88, "band_gap_eV": 2.63, "magnetic_order": "none"}, "notes_on_the_results": {"notes": ["The gap with spin–orbit coupling is HSE06's, less the 0.01 eV that the coupling takes from the gap in r²SCAN on this structure."]}, "run_times": {"this_property": ["HSE06 single point with band energies (40 atoms, 3×3×3 k-mesh, bands at 3 k-points): 49 s on 32 vCPUs (AMD EPYC).", "r²SCAN single point (40 atoms, 3×3×3 k-mesh): 3 s on one H100 GPU.", "r²SCAN single point (40 atoms, 5×5×5 k-mesh): 23 s on 4 vCPUs (AMD EPYC 9R45).", "r²SCAN single point with band energies (40 atoms, 3×3×3 k-mesh, bands at 26 k-points): 14 s on 16 vCPUs (AMD EPYC).", "r²SCAN single point with band energies (40 atoms, 3×3×3 k-mesh, bands at 3 k-points): 13 s on 4 vCPUs (AMD EPYC 9R45).", "r²SCAN+SOC single point with band energies (40 atoms, 3×3×3 k-mesh, with a search for the band edges over many further k-points): 64 s on 16 vCPUs (AMD EPYC).", "Together these used 49 vCPU-minutes and 3 s of an H100.", "Of these, the runs added for a study of the band edges with spin–orbit coupling (methods run: r²SCAN, r²SCAN+SOC) used 23 vCPU-minutes and 3 s of an H100.", "A calculation may also rest on runs that weren't added for it."]}}